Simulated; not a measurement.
{"formula": "C10H14Cl2N10O", "space_group": "P2/c", "property": "refractive index and optical absorption", "method": {"name": "r²SCAN+rVV10 by independent particles, moved to HSE06's gap, without excitons, local fields, phonons or spin–orbit coupling", "program": "dft", "known_error": "In our tests on three crystals of molecules or rare-gas atoms the refractive index was 6 to 9% too high, partly because their relaxed cells are denser than the measured ones."}, "notes": ["Local fields, which are strong in a molecule or a molecular ion, would lower the index most along its bonds, and can halve the birefringence, though they hardly changed a carbonate's.", "The onsets rest on HSE06's gap, which is too narrow in such crystals, and leave out excitons, which lower a real edge and so take back much of that error, or reverse it. In our two tests, that gap lay 0.3 and 0.4 eV above the measured edge of absorption.", "Coordinates of k are in the reciprocal axes of the conventional cell.", "The remaining notes are on the crystal's structure and ground state.", "In a crystal of molecules, the gap in r²SCAN+rVV10 was typically 35 to 45% narrower than by G₀W₀ in our tests."], "values": {"refractive_index_at_long_wavelengths": 1.8, "electronic_permittivity": 3.22, "refractive_index_at_589_nm": 1.84, "refractive_index_at_589_nm_by_polarisation": {"at 18° from a": 1.71, "along b": 1.77, "at 40° from c": 2.03}, "birefringence_at_long_wavelengths": 0.283, "birefringence_at_589_nm": 0.323, "abbe_number": 22, "onset_of_direct_absorption_at_1_per_μm_eV": 4.45, "onset_above_band_gap_eV": 0.0, "onset_of_direct_absorption_at_10_per_μm_eV": 4.46, "direct_absorption_at_589_nm_per_μm": 0, "efficiency_of_an_ideal_solar_cell_0.5_μm_thick_by_direct_absorption_percent": 0.0}, "structure": {"cell": {"a": 8.583, "b": 4.793, "c": 18.949, "beta": 112.09}, "sites": [["C", "4g", 0.1177, 0.0993, 0.435], ["C", "4g", 0.2058, 0.1263, 0.5139], ["C", "4g", 0.3109, 0.2733, 0.942], ["C", "4g", 0.3081, 0.2347, 0.6312], ["C", "4g", 0.3408, 0.0533, 0.0485], ["H", "4g", 0.0579, 0.4054, 0.0818], ["H", "4g", 0.0745, 0.219, 0.1636], ["H", "4g", 0.0914, 0.3915, 0.752], ["H", "4g", 0.1152, 0.1456, 0.8449], ["H", "4g", 0.3316, 0.3363, 0.6854], ["H", "4g", 0.3436, 0.4288, 0.9082], ["H", "4g", 0.495, 0.0754, 0.3354], ["O", "2e", 0, 0.7368, 0.25], ["N", "4g", 0.0102, 0.2544, 0.1068], ["N", "4g", 0.1771, 0.1086, 0.9027], ["N", "4g", 0.1866, 0.3053, 0.5666], ["N", "4g", 0.398, 0.2543, 0.015], ["N", "4g", 0.4038, 0.02, 0.6233], ["Cl", "4g", 0.2803, 0.3079, 0.2752]], "relaxed_in": "r²SCAN+rVV10", "starting_structure": "a measured one from the Crystallography Open Database"}, "ground_state": {"method": "r²SCAN+rVV10", "program": "dft", "energy_above_hull_meV_per_atom": 119, "magnetic_order": "none"}, "notes_on_the_results": {"notes": ["Every transition is moved up by 0.77 eV, which makes the least direct gap 4.45 eV, as in HSE06. That is also its band gap.", "The transition across r²SCAN+rVV10's least direct gap, at the zone-boundary point k = (0.5, 0.5, 0), is allowed: its Kane energy 2|p|²/m is 1.36 eV, as a mean over polarisations. Several states lie at each end, and the Kane energy is summed over those at one end.", "Some polarisation reaches 1 per μm at 4.45 eV, and at 4.61 eV all of them do, a spread of 0.16 eV. The first polarisation lies along b and the last at 10° from c, 90° apart.", "Up to 11 eV, the mean ε₂, smoothed by 0.1 eV, has peaks of 5.8 at 4.9 eV, 3.5 at 6.8 eV and 2.0 at 8.5 eV."]}, "run_times": {"this_property": ["HSE06 single point with band energies (74 atoms, 8 k-points, bands at 4 k-points): 26 s on 32 vCPUs (AMD EPYC).", "r²SCAN+rVV10 single point with independent-particle optics (74 atoms, 24 k-points, 300 bands, k·p interpolation between the k-points): 46 s on 16 vCPUs (AMD EPYC).", "r²SCAN+rVV10 single point with independent-particle optics (74 atoms, 24 k-points, 1 k-point for the optics, 111 empty bands): 32 s on 16 vCPUs (Intel Xeon).", "Together these used 35 vCPU-minutes."]}}